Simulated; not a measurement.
{"formula": "Li2SO4·H2O", "space_group": "P2_1", "property": "the gap and the moments in a hybrid functional", "method": {"name": "a hybrid functional, starting from the crystal as relaxed in r²SCAN", "program": "dft", "settings": {"hybrid": "B3LYP"}, "run_in": "B3LYP", "as_run": ["The DFT code calculated the crystal as relaxed in r²SCAN, with no atom moved, in B3LYP, which has 20% exact exchange at every range, with parameters fitted to molecules."], "in_general": "Bands and any moments are made self-consistent in the hybrid from the ground state's magnetic order, with atoms held and without spin–orbit coupling. The less a crystal screens, the more exact exchange it needs. In our tests against 125 nonmagnetic solids' measured gaps, HSE06 was mostly nearer where PBE0 gave under 5 eV, which averaged 0.5 too wide. PBE0 was nearer above. Beyond 6.5 eV both fell short. The DFT code gives the levels and the moments, and our own scripts find the band edges among them."}, "notes": ["The DFT code calculated the crystal as relaxed in r²SCAN, with no atom moved, in B3LYP, which has 20% exact exchange at every range, with parameters fitted to molecules."], "structure": {"cell": {"a": 5.457, "b": 4.82, "c": 8.134, "beta": 107.05}, "sites": [["Li", "2a", 0.0593, 0, 0.3953], ["Li", "2a", 0.1959, 0.5099, 0.0068], ["H", "2a", 0.4719, 0.8927, 0.3149], ["H", "2a", 0.4931, 0.6348, 0.5485], ["S", "2a", 0.209, 0.0122, 0.7919], ["O", "2a", 0.0645, 0.124, 0.621], ["O", "2a", 0.1028, 0.1331, 0.9244], ["O", "2a", 0.1764, 0.7065, 0.79], ["O", "2a", 0.4138, 0.9645, 0.4088], ["O", "2a", 0.4811, 0.0869, 0.8287]], "relaxed_in": "r²SCAN", "starting_structure": "a measured one from the Crystallography Open Database"}, "values": {"band_gap_by_B3LYP_in_eV": 7.96}, "notes_on_the_results": {"notes": ["Band gap (B3LYP): 7.96 eV, direct, at Γ. r²SCAN's own gap is 6.48 eV, and direct."]}, "run_times": {"this_calculation": ["B3LYP single point with band energies (20 atoms, 24 k-points, bands at 4 k-points): 81 s on 16 vCPUs (Intel Xeon)."]}}